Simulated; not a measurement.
{"material": "amorphous SiO₂/largely crystalline HfO₂ with an oxide layer of B, at 3.6×10¹⁴ cations/cm²", "family": "thinner and thicker dipole layers between amorphous silica and largely crystalline hafnia", "design": {"dopant": "B", "codopant": null, "share": 50, "cations": 4}, "added_cations_1e14_per_cm2": {"B": 3.63}, "method": "Learned potentials made this structure. NEP89 quenched the two films, and PET-MAD relaxed them, and then, with every mass set to 25 u, melted the middle of the stack at 5000 K, held it at 3200 K for 4.5 ps, cooled it to 1400 K in 9 ps and then to 100 K, and relaxed it. r²SCAN at 500 eV (PAW, Γ point, dipole correction) then relaxed it for up to 12 steps, towards 0.12 eV/Å. Atoms tagged 0 stayed where the potentials put them, and those tagged 2 moved as one body. The undoped stacks' and crystalline oxides' values were calculated beforehand in the DFT code, with the same PAW files. A threshold shift is the vacuum step of a blank, which is the same stack with a layer of HfO₂, less this stack's. The blank's layer has as many cations as this one. What HSE06 adds to the blank is taken from a blank with eight. No cell was tested for whether bonds still join the silica to the hafnia.", "check_against_measurements": "At this dose the method failed its check. With La, Al and Y, mean shifts from the blank were 0.165 V off, where predicting no shift gives 0.166, though the three came out in the measured order. From the stack with no layer, which wasn't the check's zero, they were 0.05 V off. The measured values were interpolated or scaled from other doses, and the other elements and quantities are unchecked at this one. No measured shift was compared for B.", "limits": "There is no silicon channel, gate metal or fixed charge, and the layer was put at the interface by hand. The potentials have no explicit long-range electrostatics. PET-MAD's energies favour large dipoles more than r²SCAN's do, so it probably exaggerates differences between layers. The slab's free faces can set its gap. The melt's height is fixed by an assumed volume for each oxide, which the added thickness mostly repeats.", "note": "This is one small glass. Its step scatters from glass to glass by 0.6 to 1.2 V, depending on the layer, so only the mean of many is a prediction. A state's shares are as the DFT code divides it among the atoms, and another division would give other shares.", "zero_of_the_shifts": "The blank only adds HfO₂ to HfO₂, which should shift nothing, yet its vacuum step lies 0.21 ± 0.05 V from that of the stack with no layer, for an unknown cause. So the zero of these shifts is unsure by about that much, and those from the blank were mostly more negative than the measured ones. This layer's mean shift is negative from the blank and positive from the stack with no layer, so the calculation doesn't show which way it moves a threshold.", "threshold_shift_of_all_cells_V": {"mean": -0.098, "standard_error": 0.08, "cells": 127, "mean_from_the_stack_with_no_layer": 0.111}, "r2SCAN": {"vacuum_step_hafnia_less_silica_eV": -0.69, "slab_gap_eV": 4.594, "highest_filled_state_shares": {"O": 0.95, "Si": 0.0, "Hf": 0.05, "B": 0.0}, "lowest_empty_state_shares": {"O": 0.4, "Si": 0.0, "Hf": 0.6, "B": 0.0}, "threshold_shift_V": -0.582, "largest_force_left_eV_per_angstrom": 0.111, "dopants": {"B": {"effective_coordination_number": 2.72, "oxygen_bond_angstrom": 1.344, "share_of_its_oxygens_on_Si": 0.3, "share_of_its_oxygens_on_Hf": 0.6}}, "Si_O_Si_bridges": 46, "oxygens_on_one_Si": 4, "O_O_bonds": 0}, "structure_from_the_learned_potentials": {"cell_angstrom": [10.5, 10.5, 28.0], "elements": "O Si O O O Si Si Si Si O O Si O O O O Si O O O O O O Si O Si O O O O O Si O O O O Si O O Si O O Si O Si Si O O O Si Si Si Si O Si Si O Si O O O Si Si O O O O O O O O O O Hf O O O Hf Hf Hf O O O Hf O O O O Hf Hf Hf Hf O Hf Hf O O O O O Hf Hf O O O Hf Hf Hf O O O O O O O Hf O O O O O O O Hf O O Hf Hf Hf O O Hf O O O O Hf O O O O O O Hf B O O O O B O B B O", "tags": "1001110111111100000110001101011101111010101110000101000111010000011100012222111221212111111121221122212122212222111211122112121221112211221122121111111111", "positions_angstrom": [[1.801, 8.904, 12.659], [4.524, 10.298, 6.036], [1.972, 4.996, 6.582], [3.341, 0.08, 10.006], [1.38, 4.652, 10.602], [4.512, 2.471, 13.389], [3.104, 3.962, 7.153], [8.83, 4.944, 13.421], [5.962, 8.86, 11.412], [1.036, 9.026, 10.117], [7.729, 6.116, 13.118], [0.888, 9.76, 11.549], [2.912, 2.574, 10.29], [7.499, 2.783, 10.442], [4.598, 0.019, 7.674], [3.506, 0.895, 5.373], [0.924, 6.164, 7.048], [7.426, 4.479, 6.43], [9.435, 8.549, 8.746], [10.301, 5.178, 12.796], [7.557, 9.084, 11.376], [1.912, 10.171, 6.978], [0.801, 6.593, 8.617], [9.848, 1.529, 6.381], [10.082, 6.444, 16.561], [6.404, 6.004, 12.168], [3.828, 8.836, 5.812], [7.933, 1.058, 12.284], [4.62, 3.964, 6.486], [6.91, 10.347, 14.447], [3.956, 4.887, 11.02], [0.159, 7.752, 9.566], [3.237, 8.404, 8.331], [5.84, 2.762, 12.48], [5.151, 5.545, 13.129], [2.28, 6.025, 12.619], [2.943, 1.196, 11.102], [7.57, 10.186, 7.63], [8.3, 3.534, 12.897], [2.565, 8.672, 6.857], [9.905, 9.775, 12.15], [9.697, 3.078, 6.787], [7.368, 2.537, 12.044], [5.753, 7.293, 11.506], [3.673, 5.107, 12.601], [2.15, 1.126, 6.256], [9.974, 0.565, 7.694], [9.91, 5.659, 6.664], [6.497, 2.114, 7.017], [2.859, 4.162, 10.102], [7.138, 0.727, 6.446], [8.543, 10.336, 11.47], [8.919, 4.444, 7.136], [8.658, 4.427, 8.754], [4.135, 9.626, 8.959], [7.321, 4.194, 9.679], [5.37, 9.214, 9.935], [0.886, 5.71, 11.735], [6.092, 4.233, 8.632], [1.435, 0.757, 11.529], [2.488, 2.455, 7.152], [8.942, 10.105, 8.512], [6.124, 3.7, 7.088], [1.508, 7.546, 6.374], [8.492, 1.073, 5.601], [6.987, 5.211, 10.876], [8.849, 0.302, 9.955], [0.055, 6.915, 10.984], [3.309, 4.565, 8.618], [6.03, 0.002, 5.5], [0.724, 1.404, 5.524], [3.394, 3.692, 13.327], [3.573, 2.679, 20.809], [5.323, 3.796, 21.09], [0.076, 5.206, 20.608], [5.316, 5.166, 22.559], [3.547, 6.842, 16.854], [6.95, 0.048, 18.464], [7.088, 5.133, 18.422], [7.076, 1.212, 22.2], [7.073, 10.456, 20.618], [8.675, 1.227, 18.353], [1.822, 10.416, 22.572], [5.167, 2.586, 16.94], [7.07, 7.93, 20.8], [5.242, 9.275, 18.885], [1.82, 9.291, 18.914], [8.828, 9.34, 19.027], [1.901, 8.09, 17.182], [3.549, 0.212, 18.535], [0.045, 5.297, 18.498], [1.827, 2.7, 17.442], [3.561, 5.206, 20.608], [8.979, 2.637, 16.962], [8.826, 3.794, 21.093], [8.819, 5.169, 22.56], [0.267, 1.428, 16.902], [5.3, 4.088, 18.916], [8.828, 10.417, 22.57], [5.323, 10.417, 22.573], [5.32, 9.047, 21.1], [3.667, 5.424, 18.37], [3.57, 10.455, 20.616], [1.705, 8.119, 15.041], [0.075, 2.679, 20.811], [3.566, 6.458, 22.194], [1.823, 3.797, 21.096], [0.062, 0.127, 18.467], [0.074, 10.457, 20.612], [0.069, 7.931, 20.804], [5.327, 2.359, 22.619], [1.815, 7.61, 22.623], [7.052, 3.578, 17.031], [5.577, 6.509, 18.207], [4.961, 2.303, 14.907], [3.574, 1.21, 22.2], [3.533, 3.994, 16.989], [8.866, 3.965, 18.886], [9.026, 4.873, 15.033], [1.826, 2.359, 22.627], [5.321, 7.607, 22.622], [1.67, 6.545, 18.455], [0.012, 9.045, 17.102], [7.068, 6.46, 22.189], [7.777, 6.239, 16.561], [7.066, 5.205, 20.604], [5.152, 8.157, 16.977], [8.821, 9.047, 21.096], [0.075, 1.208, 22.2], [0.15, 3.907, 16.998], [6.437, 0.846, 16.572], [8.83, 7.936, 17.529], [7.077, 2.68, 20.806], [8.816, 7.609, 22.62], [8.843, 6.519, 18.895], [1.827, 4.068, 18.98], [1.819, 9.047, 21.097], [3.568, 7.93, 20.809], [3.776, 1.286, 12.494], [1.782, 1.325, 18.925], [1.82, 5.167, 22.57], [8.824, 2.36, 22.626], [7.127, 8.902, 17.165], [0.069, 6.461, 22.193], [5.889, 9.467, 14.132], [3.489, 9.354, 17.0], [3.384, 1.488, 16.955], [5.431, 9.515, 12.796], [8.33, 1.544, 15.393], [8.963, 5.833, 16.001], [5.381, 8.587, 15.018], [1.767, 8.485, 13.866], [7.241, 0.741, 15.426], [5.314, 1.348, 18.66]]}, "structure_after_r2SCAN": {"cell_angstrom": [10.5, 10.5, 28.0], "elements": "O Si O O O Si Si Si Si O O Si O O O O Si O O O O O O Si O Si O O O O O Si O O O O Si O O Si O O Si O Si Si O O O Si Si Si Si O Si Si O Si O O O Si Si O O O O O O O O O O Hf O O O Hf Hf Hf O O O Hf O O O O Hf Hf Hf Hf O Hf Hf O O O O O Hf Hf O O O Hf Hf Hf O O O O O O O Hf O O O O O O O Hf O O Hf Hf Hf O O Hf O O O O Hf O O O O O O Hf B O O O O B O B B O", "tags": "1001110111111100000110001101011101111010101110000101000111010000011100012222111221212111111121221122212122212222111211122112121221112211221122121111111111", "positions_angstrom": [[1.766, 8.902, 12.69], [4.524, 10.298, 6.036], [1.972, 4.996, 6.582], [3.348, 0.067, 10.002], [1.403, 4.658, 10.614], [4.53, 2.492, 13.364], [3.104, 3.962, 7.153], [8.887, 4.868, 13.275], [5.916, 8.73, 11.304], [1.03, 9.041, 10.123], [7.812, 6.074, 13.001], [0.881, 9.765, 11.567], [2.892, 2.57, 10.25], [7.373, 2.619, 10.348], [4.598, 0.019, 7.674], [3.506, 0.895, 5.373], [0.924, 6.164, 7.048], [7.426, 4.479, 6.43], [9.435, 8.549, 8.746], [10.404, 5.229, 12.854], [7.47, 9.101, 11.485], [1.912, 10.171, 6.978], [0.801, 6.593, 8.617], [9.848, 1.529, 6.381], [9.737, 6.126, 16.487], [6.478, 5.962, 12.068], [3.828, 8.836, 5.812], [7.891, 1.025, 12.314], [4.62, 3.964, 6.486], [6.342, 10.161, 14.263], [3.996, 4.889, 10.984], [0.164, 7.76, 9.567], [3.237, 8.404, 8.331], [5.958, 2.852, 12.638], [5.195, 5.69, 13.056], [2.346, 6.1, 12.558], [2.956, 1.201, 11.072], [7.57, 10.186, 7.63], [8.532, 3.486, 12.561], [2.565, 8.672, 6.857], [9.885, 9.768, 12.142], [9.697, 3.078, 6.787], [7.389, 2.506, 11.985], [5.952, 7.152, 11.164], [3.735, 5.181, 12.555], [2.15, 1.126, 6.256], [9.974, 0.565, 7.694], [9.91, 5.659, 6.664], [6.497, 2.114, 7.017], [2.873, 4.161, 10.101], [7.138, 0.727, 6.446], [8.5, 10.311, 11.494], [8.919, 4.444, 7.136], [8.658, 4.427, 8.754], [4.135, 9.626, 8.959], [7.325, 4.079, 9.649], [5.405, 9.189, 9.84], [0.936, 5.737, 11.734], [6.092, 4.233, 8.632], [1.468, 0.75, 11.56], [2.488, 2.455, 7.152], [8.942, 10.105, 8.512], [6.124, 3.7, 7.088], [1.508, 7.546, 6.374], [8.492, 1.073, 5.601], [7.04, 5.006, 10.904], [8.814, 0.256, 9.972], [0.073, 6.918, 10.98], [3.309, 4.565, 8.618], [6.03, 0.002, 5.5], [0.724, 1.404, 5.524], [3.478, 3.763, 13.273], [3.066, 2.242, 20.66], [4.816, 3.358, 20.942], [-0.43, 4.768, 20.46], [4.81, 4.729, 22.411], [3.038, 6.455, 16.694], [6.454, -0.373, 18.326], [6.626, 4.764, 18.284], [6.569, 0.775, 22.051], [6.567, 10.019, 20.469], [8.182, 0.809, 18.236], [1.315, 9.979, 22.423], [4.704, 2.253, 16.938], [6.564, 7.492, 20.652], [4.73, 8.846, 18.707], [1.311, 8.866, 18.77], [8.318, 8.92, 18.883], [1.371, 7.664, 17.048], [3.053, -0.202, 18.387], [-0.424, 4.901, 18.382], [1.34, 2.292, 17.303], [3.055, 4.769, 20.46], [8.494, 2.252, 16.886], [8.32, 3.357, 20.944], [8.313, 4.732, 22.412], [-0.233, 1.038, 16.781], [4.806, 3.677, 18.755], [8.322, 9.98, 22.421], [4.817, 9.98, 22.424], [4.814, 8.61, 20.952], [3.169, 5.041, 18.219], [3.064, 10.018, 20.468], [1.249, 7.791, 14.878], [-0.431, 2.242, 20.662], [3.06, 6.02, 22.045], [1.317, 3.36, 20.948], [-0.432, -0.276, 18.331], [-0.432, 10.02, 20.464], [-0.437, 7.494, 20.655], [4.82, 1.922, 22.471], [1.309, 7.172, 22.475], [6.598, 3.219, 16.937], [5.101, 6.092, 17.985], [4.725, 2.153, 14.892], [3.068, 0.773, 22.051], [3.026, 3.621, 16.86], [8.391, 3.557, 18.757], [8.825, 4.598, 14.861], [1.319, 1.922, 22.478], [4.815, 7.17, 22.473], [1.22, 6.133, 18.362], [-0.491, 8.684, 16.955], [6.562, 6.023, 22.04], [7.434, 5.813, 16.386], [6.559, 4.768, 20.456], [4.631, 7.784, 16.806], [8.315, 8.61, 20.948], [-0.431, 0.771, 22.052], [-0.346, 3.53, 16.877], [5.948, 0.482, 16.484], [8.345, 7.556, 17.383], [6.571, 2.243, 20.658], [8.31, 7.172, 22.472], [8.347, 6.122, 18.753], [1.325, 3.645, 18.84], [1.313, 8.61, 20.948], [3.062, 7.493, 20.661], [3.88, 1.336, 12.387], [1.294, 0.908, 18.774], [1.313, 4.73, 22.422], [8.318, 1.923, 22.478], [6.631, 8.487, 16.997], [-0.437, 6.024, 22.045], [5.401, 9.196, 13.981], [2.948, 8.956, 16.845], [2.937, 1.118, 16.832], [5.059, 9.119, 12.612], [7.805, 1.26, 15.276], [8.66, 5.489, 15.868], [4.858, 8.34, 14.868], [1.554, 8.307, 13.803], [6.704, 0.478, 15.302], [4.825, 0.924, 18.59]]}, "run_times": ["melt and quench of 2 cells with the learned potential PET-MAD, 64 runs (154 atoms): 2,157 to 5,452 s each on 4 vCPUs (AMD EPYC, Intel Xeon).", "r²SCAN relaxation, 128 runs (154 atoms): 102 to 802 s each on 16 vCPUs (AMD EPYC, Intel Xeon).", "HSE06 single point, 4 runs (154 atoms): 323 to 417 s each on 16 vCPUs (AMD EPYC)."]}